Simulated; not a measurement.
{"formula": "ScMgNi2", "space_group": "Fm-3m", "property": "plasma frequency and Fermi velocity", "method": {"name": "r²SCAN", "program": "The DFT code and BoltzTraP2 26.3.1", "known_error": "In our tests on 28 metals, its plasma frequencies missed the measured ones by 13% in the median and were mostly too high, most of all in the magnets Fe and FeSn, at 1.7 and 2.6 times the measured."}, "notes": ["BoltzTraP2 interpolated the bands from 120 irreducible k-points. The sums over the Fermi surface are at 300 K, without spin–orbit coupling. The plasma frequency is Drude's, unscreened. All electrons are taken to have one mean free path λ, which isn't calculated. Correlations that make electrons heavier are left out."], "values": {"plasma_frequency_eV": 6.36, "rms_fermi_velocity_1e5_m_per_s": 5.71, "resistivity_times_mean_free_path_1e-16_ohm_m2": 7.35}, "structure": {"cell": {"a": 6.166}, "sites": [["Sc", "4a", 0, 0, 0], ["Mg", "4b", 0.5, 0.5, 0.5], ["Ni", "8c", 0.25, 0.25, 0.25]], "relaxed_in": "r²SCAN", "starting_structure": "a calculated one from the Alexandria database"}, "ground_state": {"method": "r²SCAN", "program": "dft", "energy_above_hull_meV_per_atom": 65, "magnetic_order": "none"}, "notes_on_the_results": {"notes": ["On their own k-mesh, these sums have 0.70 states per eV and atom at the Fermi level."]}, "run_times": {"this_property": ["r²SCAN single point with band energies, 3 runs (4 atoms, 9×9×9 k-mesh): from 4 s (bands at 56 k-points) to 7 s (bands at 320 k-points) on 4 vCPUs (AMD EPYC), summing to 15 s.", "BoltzTraP2, band interpolation and Boltzmann transport, 2 runs (4 atoms, 4 bands): 7 s (56 irreducible k-points) and 7 s (120 irreducible k-points) on 4 vCPUs (AMD EPYC).", "Together these used 1.9 vCPU-minutes."]}}